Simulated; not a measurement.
{"property": "how strain changes a hop's barrier", "host": "zircon-type HfSiO4", "formula": "HfSiO4", "defect": "an interstitial As", "symbol": "As_i", "method": "Plane-wave PAW DFT, in a supercell of 180 sites with one k-point away from Γ, Gaussian smearing of 0.01 eV and no symmetry, at 0 K and without vibrations, dispersion or spin–orbit coupling. The starts are the lowest form and the highest saddle of the lowest path for long-range travel that a search with elastic bands had found in r²SCAN, without strain and with an older build. r²SCAN relaxed the atoms to 0.005 eV/Å without strain, and to 0.01 at each strain of the series. The saddle, to twice those forces, came from a minimum-mode search that tested its curvature and order once but not its ends, and was mostly followed by relaxations across that mode and our own Newton steps along it. HSE06 and PBEsol each moved the atoms again, without strain. Each method has its own lattice and elastic constants, and its cutoff's middle is 570 eV in r²SCAN, 510 eV in HSE06 and 510 eV in PBEsol. Each relaxed cell was searched for lower electronic states. A strained one starts from the unstrained structure and magnetic order, so another form may come lower under strain. Dipoles come from the stress less the perfect supercell's, averaged over the defect's own symmetry. Charged formation energies have Kumagai and Oba's correction, with r²SCAN's static permittivity and its slope in the strain. Their dipoles take the band edge's own slope, in place of the program's estimated offset. A barrier is a plain difference of energies.", "known_error": "This kind missed its check against measurements. The main methods missed five measured migration volumes, all small, by 93% of their mean size on average. Only one was in a host with a gap, germanium, where r²SCAN has the right sign but over twice the size. No saddle's anisotropy was checked. A migration volume can depend on the supercell's size, mostly in oxides and Ge. In r²SCAN a larger supercell changed 13 of 77 migration volumes by over 10% and 0.5 Å³, with a median of 19% among those. Ten of them were among the 32 in oxides, and two among the five in Ge.", "definitions": "Strain and stress are positive in tension. The conventional cell's a lies along x and its b in the plane of x and y, and tensors are listed as xx, yy, zz, yz, xz and xy. The elastic dipole is minus the formation energy's slope in the strain, with the atoms' chemical potentials fixed. The relaxation volume is that energy's slope in the pressure, where 1 Å³ is 6.24 meV/GPa. It's the crystal's change of volume at a fixed number of sites. An atom's listed neighbours are only its nearest, and may leave out bonds that are over about a tenth longer. A charged defect's values depend on where its electrons go, and have the Fermi level tied to the valence band's top unless they name the conduction band. Where a strain splits either edge, dipoles and slopes take its mean. The barrier is the saddle's energy over the lowest form's, which needn't lie beside it, and leaves out the defect's formation. The migration dipole is the saddle's less the mean over the lowest form's orientations, and a positive migration volume means that pressure raises the barrier. Under biaxial strain the crystal is a film on the named plane with a free face, and under uniaxial stress a bar along the named direction with free sides, both by linear elasticity. Slopes are for the printed orientation under each equivalent plane or direction. The series takes at each sign the one that lowers the energy most, as if the defect could turn, and does so for the form and the saddle separately, so it gives the easiest copy of this hop, which needn't be enough for long-range travel. The barrier's slopes hold only while a strain splits the lowest form's orientations by less than kT.", "notes": ["Another form lay within 0.15 eV of the lowest, and could fall below it under strain.", "Another path's top lay within 0.15 eV of this saddle, and could come lower under strain.", "This charge needn't be the stable one at a given Fermi level.", "Without strain, one such path runs only along one line, or any equivalent one, and the search found none as low that spreads further.", "The series has no value for the saddle at a biaxial strain of -2% and a biaxial strain of -1%, since its run didn't finish."], "host_crystal": {"space_group": "I4_1/amd", "a_b_c_Å": {"r²SCAN": [6.581, 6.581, 5.971], "HSE06": [6.591, 6.591, 5.958], "PBEsol": [6.582, 6.582, 5.965]}, "volume_per_atom_Å3": {"r²SCAN": 10.78, "HSE06": 10.78, "PBEsol": 10.77}, "bulk_modulus_GPa": {"r²SCAN": 235, "HSE06": 231, "PBEsol": 226}, "elastic_constants_in_r²SCAN_GPa": {"C11": 448, "C12": 69, "C13": 156, "C33": 501, "C44": 117, "C66": 53}, "band_gap_eV": {"r²SCAN": 5.99, "HSE06": 7.24, "PBEsol": 5.37}, "gap_under_pressure_meV_per_GPa": {"r²SCAN": 24.8, "HSE06": 24.6, "PBEsol": 22.8}}, "lowest_form": {"charge": -1, "net_spin_μB": 0, "structure_in_r²SCAN": {"point_group_within_0.1_Å": "1", "in_words": "One As has 1 O at 1.80 Å, 1 Si at 2.14 Å and 2 Hf at 2.47 to 2.60 Å, and lies 0.33 Å from a site of O, which in the perfect crystal has 3 neighbours at a mean 2.00 Å. One O has 1 Si at 1.71 Å and 2 Hf at 2.21 to 2.22 Å, and lies 0.87 Å from a site of O, which in the perfect crystal has 3 neighbours at a mean 2.00 Å. One O lies between the sites, with 1 Si at 1.80 Å, 1 As at 1.80 Å, 1 O at 2.12 Å and 1 Hf at 2.29 Å. The host's other largest moves are Si by 0.52 Å, O by 0.45 Å, Hf by 0.39 Å and O by 0.34 Å.", "nearest_atoms_Å": ["O 1.99 -0.11 0.32", "O -0.11 0.04 0.00", "As -1.88 0.07 -0.32", "Si 1.09 -1.04 -0.79", "Si -2.18 -1.69 0.85", "Hf 1.09 1.90 0.58", "Hf 1.19 -1.23 2.07", "Hf -2.21 2.43 -0.97", "Hf -2.11 -1.31 -2.51", "O -0.95 -1.64 1.89", "O -3.43 -1.54 1.84"]}, "Bader_charges_and_volumes_in_r²SCAN": "As -0.49 e and 18.9 Å³; O -1.45 e and 10.9 Å³; O -1.37 e and 10.6 Å³; the perfect host's Hf +2.81 e and 9.4 Å³; the perfect host's O -1.53 e and 13.1 Å³; the perfect host's Si +3.32 e and 2.8 Å³", "elastic_dipole_eV": {"r²SCAN": [10.5, 38.1, 31.0, -7.3, 0.2, -0.9], "HSE06": [10.2, 37.9, 31.2, -7.4, 0.3, -1.0], "PBEsol": [8.8, 34.6, 27.3, -6.8, -0.4, -0.4]}, "relaxation_volume_Å3": {"r²SCAN": 17.6, "HSE06": 17.7, "PBEsol": 16.3}, "relaxation_volume_with_the_Fermi_level_at_the_conduction_band_Å3": {"r²SCAN": 13.6, "HSE06": 13.8, "PBEsol": 12.6}}, "saddle": {"charge": -1, "net_spin_μB": 0, "structure_in_r²SCAN": {"point_group_within_0.1_Å": "1", "in_words": "One As lies between the sites, with 1 O at 1.94 Å, 1 Si at 2.17 Å and 1 Hf at 2.44 Å. One O has 1 Si at 1.79 Å, 1 As at 1.94 Å and 1 Hf at 2.12 Å, and lies 0.86 Å from a site of O, which in the perfect crystal has 3 neighbours at a mean 2.00 Å. The host's other largest moves are O by 0.54 Å, O by 0.52 Å, Hf by 0.33 Å and O by 0.31 Å.", "nearest_atoms_Å": ["O -0.80 -0.42 -0.34", "As 0.80 0.42 0.34", "Si -0.08 -1.48 0.90", "Hf -0.12 -1.26 -2.16", "O 1.36 2.53 1.42", "Hf -0.16 2.36 -0.78", "O 2.06 2.38 -1.12", "O 1.13 -1.70 2.07"]}, "Bader_charges_and_volumes_in_r²SCAN": "As -0.56 e and 18.5 Å³; O -1.35 e and 10.9 Å³", "elastic_dipole_eV": {"r²SCAN": [19.8, 34.1, 22.0, -6.2, 2.7, 3.6], "HSE06": [19.2, 35.2, 22.3, -6.2, 2.7, 3.4], "PBEsol": [18.3, 29.6, 19.8, -6.1, 2.5, 3.6]}, "relaxation_volume_Å3": {"r²SCAN": 17.6, "HSE06": 18.1, "PBEsol": 16.3}, "relaxation_volume_with_the_Fermi_level_at_the_conduction_band_Å3": {"r²SCAN": 13.6, "HSE06": 14.2, "PBEsol": 12.6}}, "hop": {"largest_moves_between_its_ends": "As by (0.0, -0.7, -1.2) Å", "barrier_eV": {"r²SCAN": 0.75, "HSE06": 0.76, "PBEsol": 0.61}, "migration_dipole_eV": {"r²SCAN": [-4.5, 9.8, -9.0, -6.2, 2.7, 3.6], "HSE06": [-4.9, 11.2, -9.0, -6.2, 2.7, 3.4], "PBEsol": [-3.4, 7.9, -7.5, -6.1, 2.5, 3.6]}, "migration_volume_Å3": {"r²SCAN": 0.0, "HSE06": 0.4, "PBEsol": 0.0}, "slopes_of_the_barrier": {"meV_per_%_of_biaxial_strain": {"(0 0 1)": {"r²SCAN": -109, "HSE06": -118, "PBEsol": -92}}, "meV_per_%_of_strain_under_uniaxial_stress": {"[1 0 0]": {"r²SCAN": 23, "HSE06": 28, "PBEsol": 17}, "[0 1 0]": {"r²SCAN": -127, "HSE06": -140, "PBEsol": -103}}}, "classical_rates_with_an_assumed_prefactor_of_1e13_per_s": {"at_400_°C": {"log10_of_hops_per_s": {"r²SCAN": 7.4, "HSE06": 7.3, "PBEsol": 8.4}, "factor_at_1_GPa_of_pressure": {"r²SCAN": 1.0, "HSE06": 0.96, "PBEsol": 1.0}, "range_of_the_methods_in_decades": 1.1}}}, "agreement_of_the_methods": "Each of the defect's volumes and slopes has 3 methods. Of the 7 that aren't close to zero, they agree on every sign, and their range is a median 11% of the largest size.", "series_in_r²SCAN": {"hydrostatic_pressure": {"volume_change_%": [-1.5, 0.0, 1.5], "pressure_GPa": [3.67, 0.0, -3.39], "lowest_form": {"mean_distance_from_As_to_its_1_nearest_O_Å": [1.802, 1.804, 1.807]}, "saddle": {"mean_distance_from_As_to_its_1_nearest_O_Å": [1.934, 1.936, 1.938]}, "barrier_eV": [0.741, 0.747, 0.745]}, "biaxial_strain_on_(0 0 1)": {"strain_%": [-2.0, -1.0, 0.0, 1.0, 2.0], "stress_GPa": [-9.27, -4.41, 0.0, 3.98, 7.53], "volume_change_per_unit_strain": 1.38, "lowest_form": {"mean_distance_from_As_to_its_1_nearest_O_Å": [1.802, 1.803, 1.804, 1.806, 1.807]}, "saddle": {"mean_distance_from_As_to_its_1_nearest_O_Å": [null, null, 1.936, 1.938, 1.942]}, "barrier_eV": [null, null, 0.747, 0.633, 0.515]}, "uniaxial_stress_along_[1 0 0]_unless_another_is_named": {"strain_%": [-1.0, 0.0, 1.0], "stress_GPa": [-4.13, 0.0, 3.83], "volume_change_per_unit_strain": 0.65, "lowest_form": {"direction": ["[1 0 0]", null, "[0 1 0]"], "mean_distance_from_As_to_its_1_nearest_O_Å": [1.807, 1.804, 1.808]}, "saddle": {"direction": ["[1 0 0]", null, "[0 1 0]"], "mean_distance_from_As_to_its_1_nearest_O_Å": [1.925, 1.936, 1.927]}, "barrier_eV": [0.865, 0.747, 0.75]}}, "run_times": ["r²SCAN relaxation and search for lower states of the perfect supercell, in the DFT code (180 atoms): 201 s on 16 vCPUs (AMD EPYC).", "r²SCAN relaxation and search for lower states, in the DFT code (181 atoms): 260 s on 16 vCPUs (AMD EPYC).", "r²SCAN relaxations and searches for lower states under strain of the perfect supercell, in the DFT code, 4 runs (180 atoms): 239 to 641 s each on 16 vCPUs (AMD EPYC).", "r²SCAN relaxations and searches for lower states under strain, in the DFT code (181 atoms): 2,074 s on 16 vCPUs (AMD EPYC).", "r²SCAN saddle search and search for lower states, in the DFT code (181 atoms): 1,247 s on 16 vCPUs (AMD EPYC).", "r²SCAN saddle searches and searches for lower states under strain, in the DFT code (181 atoms): 3,584 s on 16 vCPUs (AMD EPYC).", "HSE06 relaxation and search for lower states of the perfect supercell, in the DFT code (180 atoms): 38 s on one H200.", "HSE06 relaxation and search for lower states, in the DFT code (181 atoms): 44 s on one H200.", "HSE06 saddle search and search for lower states, in the DFT code (181 atoms): 60 s on one H200.", "PBEsol relaxation and search for lower states of the perfect supercell, in the DFT code (180 atoms): 111 s on 8 vCPUs (AMD EPYC).", "PBEsol relaxation and search for lower states, in the DFT code (181 atoms): 236 s on 8 vCPUs (AMD EPYC).", "PBEsol saddle search and search for lower states, in the DFT code (181 atoms): 308 s on 8 vCPUs (AMD EPYC)."]}